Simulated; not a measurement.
{"formula": "Ca3Al2Si3O12", "space_group": "Ia-3d", "property": "the electronic and static permittivities, Born charges and optical vibrations at Γ", "method": {"name": "the dielectric response, starting from the crystal as relaxed in PBE", "program": "our DFT code", "run_in": "PBE", "as_run": ["Our DFT code calculated the response to a field and the vibrations at Γ by perturbation theory in PBE, for the relaxed crystal."], "by_quantity": ["birefringence: PBE, of the electrons alone, at long wavelengths; in size", "refractive index: PBE, of the electrons alone, at long wavelengths"], "in_general": "Perturbation theory gives the electronic permittivity and, except in most magnets, the Born charges. Where it can't take the ground state's functional, another stands in. Harmonic vibrations give the ions' part. Against measurements, r²SCAN's electronic permittivity was typically 5% off (HSE06's 2%), at worst 31% high or 66% low, and the top frequency 3%. Across 120 crystals, r²SCAN's static permittivity was typically 4% off below 20, and 21% above. Our DFT code gives the electrons' response and force constants. A repeat uses VASP. Our own scripts take slopes where runs give only forces or Berry phases, impose symmetry and sum rules, find the modes, and apply Gonze and Lee's formulas."}, "notes": ["Our DFT code calculated the response to a field and the vibrations at Γ by perturbation theory in PBE, for the relaxed crystal."], "values": {"electronic_permittivity": 3.23, "static_permittivity": 9.7, "refractive_index": 1.798, "birefringence": 0, "lowest_optical_vibration_at_Γ_in_cm⁻¹": 141, "highest_vibration_at_Γ_without_the_longitudinal_shift_in_cm⁻¹": 962, "highest_vibration_at_Γ_with_the_longitudinal_shift_in_cm⁻¹": 962}, "structure": {"cell": {"a": 11.962}, "sites": [["Ca", "24c", 0.125, 0, 0.25], ["Al", "16a", 0, 0, 0], ["Si", "24d", 0.375, 0, 0.25], ["O", "96h", 0.0379, 0.0448, 0.6514]], "relaxed_in": "PBE", "starting_structure": "a measured one from the Crystallography Open Database"}, "notes_on_the_results": {"notes": ["Electronic permittivity ε∞, with the ions held: 3.23. Well below the gap and above the vibrations, the mean gives a refractive index of 1.798.", "Born charges in e, as means over directions: Ca +2.42 (principal values +2.09, +2.45 and +2.71), Al +3.21 (principal values +2.85, +3.39 and +3.39), Si +3.14, O −1.93 (principal values −2.52, −1.68 and −1.58).", "Static permittivity, with the ions free and the cell held: 9.66. Of the 6.43 that the ions add to the mean, 2.10 comes from the vibration at 412 cm⁻¹ (kinetic energy 51% Al, 32% O and 15% Ca), 1.31 from that at 365 cm⁻¹ (47% O and 43% Al) and 0.64 from that at 170 cm⁻¹ (41% O, 31% Ca, 14% Si and 14% Al). The lowest vibration that adds 0.1 or more is at 141 cm⁻¹ (75% Ca, 13% O and 11% Al), and adds 0.39. The polar vibrations' mean frequency, weighted by what each adds and taken over inverse squares, is 275 cm⁻¹.", "Optical vibrations at Γ, without the longitudinal shift, run from 141 to 962 cm⁻¹, and number 237. The lowest one's kinetic energy is 75% Ca, 13% O and 11% Al, and the highest one's 60% O and 39% Si. With the field that a long polar wave brings, the polar vibrations reach 955 cm⁻¹ at most, so the highest frequency is still the 962 of one that isn't polar."]}, "run_times": {"this_calculation": ["Our DFT code, PBE DFPT Γ-point phonons, permittivity and Born charges with their ground state (80 atoms, 3×3×3 k-mesh): 22 min on 16 vCPUs (Intel Xeon)."]}}